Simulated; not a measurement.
{"formula": "LiMnFeF6", "space_group": "P321", "property": "band gap", "method": {"name": "HSE06, without phonons or spin–orbit coupling", "program": "dft", "known_error": "In our tests on 44 magnetic insulators of 3d metals, HSE06 missed the measured gap, mostly an edge of absorption, by 0.7 eV on average, and was usually too wide."}, "notes": ["HSE06's band edges were sought on its k-mesh, at points where the ground state's bands lie at or near their edges, and where its own levels pointed to a narrower gap. So a place that symmetry doesn't fix is usually taken from those bands, and is only rough.", "Excitations within a partly filled d shell can absorb light far below this gap.", "Coordinates of k are in the reciprocal axes of the conventional cell.", "The remaining notes are on the crystal's structure and ground state.", "r²SCAN+U can choose the wrong magnetic order, or give one to a crystal that really has none."], "caution": "The crystal's structure or ground state is in some doubt; see the notes after the results.", "structure": {"cell": {"a": 8.715, "c": 4.721}, "sites": [["Li", "3e", 0.2959, 0, 0], ["Mn", "3f", 0.6367, 0, 0.5], ["Fe", "1b", 0, 0, 0.5], ["Fe", "2d", "1/3", "2/3", 0.9997], ["F", "6g", 0.0993, 0.8849, 0.7271], ["F", "6g", 0.1213, 0.5415, 0.7697], ["F", "6g", 0.2213, 0.7689, 0.2265]], "relaxed_in": "r²SCAN+U (U = 1.7 eV on Mn and 2.5 eV on Fe)", "starting_structure": "a calculated one from the Materials Project"}, "values": {"band_gap_eV": 3.16, "gap_type": "direct", "valence_top_at": "near k = (0.02, 0, 0.11)", "conduction_bottom_at": "near k = (0.02, 0, 0.11)", "least_direct_gap_eV": 3.16, "sizes_of_the_largest_moments_within_atomic_spheres_μB": {"Mn": 4.23, "Fe": 4.12}}, "ground_state": {"method": "r²SCAN+U", "program": "dft", "energy_above_hull_meV_per_atom": 12, "band_gap_eV": 2.08, "magnetic_order": "ferrimagnetic"}, "notes_on_the_results": {"notes": ["Both edges belong to the spin of the positive moments.", "The conduction bands are as low at Γ, to within 0.01 eV.", "The remaining notes are on the crystal's structure and ground state.", "The crystal lies 12 meV per atom above another structure of this formula, one from the Materials Project in space group P321 too but with its atoms arranged differently."]}, "run_times": {"this_property": ["HSE06 single point with band energies (27 atoms, 36 k-points, bands at 7 k-points, spin-polarised): 3.1 min on 16 vCPUs (AMD EPYC)."]}}